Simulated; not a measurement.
{"formula": "CaY2Ge4O12", "space_group": "Cmme", "property": "phonon spectrum", "method": {"name": "harmonic phonons by finite displacements in r²SCAN", "program": "The DFT code for the forces and phonopy 4.13 for the interpolation, with our own scripts for the force constants and sums", "known_error": "In our tests of r²SCAN on insulators without moments, the highest optical frequency at Γ, without any longitudinal shift, was typically 1.3% from the measured one (91 crystals) and the entropy at 298 K 1.2% (62), with nine in ten within about 6 and 4%, but one soft polar mode was 30% too low."}, "notes": ["The force constants are from frozen waves at 6 distinct wavevectors, on a superlattice that is at least 10 Å across.", "The LO–TO splitting is from Born charges and ε∞ found by perturbation theory with r²SCAN.", "The optical frequencies at Γ are without the shift of the longitudinal modes.", "The sums over the modes are given whether or not the crystal survives to each temperature, and leave out anharmonicity and thermal expansion.", "An instability between the calculated wavevectors could be missed, as could a weak one to a uniform strain.", "The Debye temperature is that of a Debye spectrum with the same mean frequency, and can lie far from the usual one, which rests on the sound waves.", "The dispersion's lines are in the reciprocal axes of the conventional cell, and run from Γ up to the wave that doubles the primitive cell. A point with * is interpolated, which is least sure for the lowest branches, and can make a real mode imaginary. At ζ = 0 the longitudinal modes have their shift for that direction. Only the lowest and the highest modes are listed, and … stands for the rest.", "Wavevectors q are in the reciprocal axes of the conventional cell.", "The remaining notes are on the crystal's structure and ground state.", "The gap in r²SCAN is typically 20 to 30% too narrow, by our tests."], "structure": {"cell": {"a": 14.159, "b": 14.182, "c": 5.071}, "sites": [["Ca", "4c", 0, 0, 0], ["Y", "4a", 0.25, 0, 0], ["Y", "4e", 0.25, 0.25, 0], ["Ge", "16o", 0.1141, 0.1356, 0.4959], ["O", "8m", 0, 0.1304, 0.6478], ["O", "8n", 0.126, 0.25, 0.336], ["O", "16o", 0.1224, 0.0546, 0.2465], ["O", "16o", 0.1927, 0.1347, 0.7572]], "relaxed_in": "r²SCAN", "starting_structure": "a calculated one from the Materials Project"}, "values": {"has_imaginary_modes": false, "highest_frequency_cm-1": 900, "optical_frequencies_at_gamma_cm-1": [67, 77, 90, 95, 97, 106, 111, 115, 116, 119, 122, 128, 140, 141, 143, 146, 146, 152, 157, 175, 177, 184, 190, 194, 196, 197, 201, 201, 203, 211, 219, 221, 221, 226, 234, 234, 241, 248, 250, 251, 254, 256, 267, 267, 268, 270, 274, 279, 283, 284, 287, 288, 302, 306, 309, 318, 319, 322, 324, 330, 334, 357, 369, 377, 386, 389, 397, 397, 402, 409, 410, 416, 429, 431, 459, 470, 476, 495, 496, 499, 501, 504, 511, 515, 516, 531, 532, 700, 714, 715, 716, 739, 747, 772, 775, 777, 786, 794, 810, 822, 827, 827, 829, 830, 830, 837, 837, 838, 839, 848, 851], "highest_longitudinal_frequency_at_gamma_cm-1": 890, "frequencies_at_zone_boundary_cm-1": {"q = (0, 0, 1/2)": [43, 54, 71, 88, 108, 108, 110, 111, 114, 119, 119, 123, 124, 124, 131, 137, 139, 151, 155, 155, 159, 160, 165, 165, 166, 173, 175, 184, 198, 202, 206, 206, 210, 210, 211, 212, 221, 228, 231, 236, 238, 240, 246, 254, 259, 262, 266, 266, 278, 281, 286, 286, 288, 292, 295, 296, 300, 300, 310, 311, 316, 344, 352, 352, 360, 362, 373, 380, 385, 391, 404, 413, 421, 425, 432, 433, 438, 442, 443, 443, 456, 470, 494, 501, 504, 515, 518, 531, 544, 574, 699, 700, 705, 716, 735, 743, 750, 770, 791, 794, 804, 805, 808, 817, 822, 827, 830, 831, 847, 850, 853, 854, 859, 900], "q = (1, 0, 1/2)": [54, 72, 80, 85, 100, 100, 100, 110, 110, 117, 128, 132, 132, 132, 137, 138, 139, 143, 145, 157, 165, 166, 176, 176, 176, 181, 183, 184, 184, 185, 194, 194, 201, 203, 208, 219, 222, 223, 228, 229, 230, 232, 241, 243, 250, 255, 262, 281, 283, 286, 287, 290, 292, 297, 298, 301, 301, 309, 312, 318, 326, 336, 337, 347, 371, 377, 381, 381, 383, 383, 414, 416, 417, 419, 419, 425, 439, 442, 451, 455, 456, 460, 498, 499, 503, 503, 516, 531, 558, 573, 696, 704, 707, 710, 733, 744, 749, 767, 785, 800, 804, 807, 808, 815, 816, 821, 830, 836, 843, 848, 859, 860, 878, 881], "q = (1/2, 1/2, 1/2)": [56, 56, 96, 96, 97, 97, 110, 110, 114, 114, 120, 120, 134, 134, 135, 135, 141, 141, 148, 148, 160, 160, 167, 167, 179, 179, 186, 186, 194, 194, 197, 197, 208, 208, 211, 211, 214, 214, 222, 222, 245, 245, 251, 251, 256, 256, 274, 274, 279, 279, 283, 283, 294, 294, 300, 300, 305, 305, 312, 312, 329, 329, 346, 346, 375, 375, 379, 379, 383, 383, 399, 399, 424, 424, 432, 432, 437, 437, 454, 454, 458, 458, 495, 495, 509, 509, 522, 522, 563, 563, 699, 699, 710, 710, 746, 746, 748, 748, 798, 798, 803, 803, 811, 811, 823, 823, 831, 831, 845, 845, 856, 856, 882, 882], "q = (1/2, 1/2, 0)": [58, 58, 62, 62, 81, 81, 92, 92, 102, 102, 104, 104, 125, 125, 140, 140, 145, 145, 146, 146, 160, 160, 176, 176, 177, 177, 191, 191, 198, 198, 203, 203, 209, 209, 216, 216, 229, 229, 242, 242, 249, 249, 258, 258, 260, 260, 265, 265, 285, 285, 285, 285, 289, 289, 302, 302, 306, 306, 318, 318, 327, 327, 336, 336, 369, 369, 381, 381, 390, 390, 396, 396, 420, 420, 428, 428, 465, 465, 474, 474, 496, 496, 503, 503, 513, 513, 514, 514, 532, 532, 704, 704, 724, 724, 750, 750, 777, 777, 792, 792, 815, 815, 820, 820, 832, 832, 834, 834, 835, 835, 843, 843, 853, 853], "q = (1, 0, 0)": [61, 63, 68, 72, 75, 79, 89, 98, 101, 103, 109, 111, 115, 116, 122, 131, 142, 154, 158, 164, 164, 169, 170, 173, 182, 185, 185, 189, 190, 193, 195, 199, 211, 213, 214, 215, 220, 222, 239, 241, 244, 252, 256, 256, 261, 264, 265, 268, 279, 282, 284, 293, 294, 295, 300, 302, 303, 305, 321, 322, 323, 326, 330, 347, 367, 370, 385, 386, 389, 392, 402, 408, 411, 413, 432, 432, 440, 447, 480, 495, 496, 498, 500, 501, 503, 511, 513, 519, 536, 538, 702, 704, 707, 738, 748, 749, 766, 786, 791, 797, 811, 818, 819, 826, 828, 828, 832, 835, 836, 836, 838, 848, 850, 860]}, "dispersion_cm-1": {"(ζ, 0, 0)": {"ζ = 0": [0, 0, 0, 67, 77, 91, 95, 97, 106, 111, 116, 119, 120, 122, 128, 140, 141, "…", 837, 838, 848, 851, 858], "ζ = 1/2*": [37, 45, 69, 76, 76, 86, 90, 93, 97, 108, 109, 115, 117, 118, 124, "…", 837, 842, 843, 850, 859], "ζ = 1": [61, 63, 67, 72, 75, 79, 89, 98, 101, 103, 109, 111, 115, 116, 122, "…", 836, 838, 848, 850, 860]}, "(0, ζ, 0)": {"ζ = 0": [0, 0, 0, 67, 77, 90, 95, 97, 106, 111, 115, 116, 119, 128, 135, 140, 141, "…", 838, 839, 848, 850, 851], "ζ = 1/2*": [31, 46, 72, 73, 74, 85, 86, 86, 98, 107, 111, 120, 121, 122, 129, "…", 837, 839, 848, 850, 855], "ζ = 1": [61, 63, 67, 72, 75, 79, 89, 98, 101, 103, 109, 111, 115, 116, 122, "…", 836, 838, 848, 850, 860]}, "(0, 0, ζ)": {"ζ = 0": [0, 0, 0, 77, 78, 90, 95, 97, 106, 111, 115, 116, 119, 122, 128, 140, 141, "…", 838, 839, 848, 851, 890], "ζ = 1/4*": [61, 62, 74, 81, 84, 98, 100, 102, 114, 115, 119, 121, 123, 124, 131, "…", 845, 846, 855, 858, 896], "ζ = 1/2": [43, 54, 71, 88, 108, 108, 110, 111, 114, 119, 119, 123, 124, 124, 131, "…", 850, 853, 854, 859, 900]}}, "density_of_states": {"bin_width_cm-1": 50, "percent_of_modes": [0, 5, 11, 10, 11, 11, 8, 6, 7, 5, 5, 1, 0, 1, 5, 3, 10, 3]}, "mean_frequency_cm-1": 385, "mean_frequency_by_element_cm-1": {"Ca": 219, "Y": 184, "Ge": 296, "O": 463}, "debye_temperature_of_the_mean_frequency_K": 739, "widest_gap_cm-1": 118, "branch_groups": [{"branches": 90, "range_cm-1": [0, 578], "kinetic_energy_percent": {"O": 56, "Ge": 24, "Y": 13}}, {"branches": 24, "range_cm-1": [696, 900], "kinetic_energy_percent": {"O": 89, "Ge": 11}}], "zero_point_energy_meV_per_atom": 71.7, "vibrational_free_energy_meV_per_atom": {"50 K": 72, "100 K": 70, "200 K": 61, "298 K": 45, "600 K": -39, "1000 K": -205}, "vibrational_entropy_J_per_K_mol_atoms": {"50 K": 1.1, "100 K": 4.6, "200 K": 12.4, "298 K": 19.0, "600 K": 33.6, "1000 K": 45.6}, "isochoric_heat_capacity_J_per_K_mol_atoms": {"50 K": 2.7, "100 K": 7.8, "200 K": 14.7, "298 K": 18.4, "600 K": 22.8, "1000 K": 24.1}, "isochoric_specific_heat_at_298_K_J_per_g_K": 0.5, "mean_on_site_force_constant_N_per_m": {"Ca": 144, "Y": 227, "Ge": 569, "O": 258}, "rms_displacement_along_one_axis_at_298_K_Å": {"Ca": 0.096, "Y": 0.076, "Ge": 0.068, "O": 0.088}, "rms_displacement_along_one_axis_at_0_K_Å": {"Ca": 0.051, "Y": 0.037, "Ge": 0.035, "O": 0.057}, "rms_displacement_by_axis_at_298_K_Å": {"Ca": {"a": 0.069, "b": 0.123, "c": 0.09}, "Y": {"a": 0.088, "b": 0.064, "c": 0.074}, "Ge": {"a": 0.067, "b": 0.07, "c": 0.066}, "O": {"a": 0.087, "b": 0.089, "c": 0.086}}}, "ground_state": {"method": "r²SCAN", "program": "dft", "energy_above_hull_meV_per_atom": 14, "magnetic_order": "none"}, "notes_on_the_results": {"notes": ["The zone's boundary is listed only where a wave doubles the cell. The softest mode there has 42% of its kinetic energy on Y, 27% on Ge, 17% on Ca and 14% on O."]}, "run_times": {"this_property": ["r²SCAN single point (38 atoms, 32 k-points): 47 s on 4 vCPUs (Intel Xeon).", "r²SCAN single point, 144 runs: from 13 s (38 atoms, 32 k-points) to 59 s (76 atoms, 16 k-points) on 16 vCPUs, summing to 66 min.", "r²SCAN DFPT permittivity and Born charges with their ground state (38 atoms, 24 k-points, further k-points of its own for the field's response): 33 s on 16 vCPUs (AMD EPYC).", "phonopy, phonon spectrum and thermal properties from given force constants (38 atoms): 8 s on 4 vCPUs (AMD EPYC).", "phonopy, phonon density of states from given force constants (38 atoms): 3 s on 4 vCPUs (AMD EPYC).", "phonopy, phonon dispersion from given force constants (38 atoms): 3 s on 4 vCPUs (AMD EPYC).", "Together these used 18 vCPU-hours."]}}